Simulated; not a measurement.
{"formula": "LaFeO2(O2)", "space_group": "P-1", "property": "lattice thermal conductivity", "of": {"temperature_K": 300}, "method": {"name": "harmonic phonons by finite displacements in r²SCAN+U", "program": "Our DFT code for the forces and phonopy 4.13 for the interpolation, with our own scripts for the force constants and sums", "known_error": "In our tests of r²SCAN, 11 of 136 crystals with a measured structure had an imaginary mode, and in 7 crystals whose lowest mode was at 20i to 73i cm⁻¹, VASP's lay within 9 cm⁻¹ of it."}, "notes": ["Wavevectors q are in the reciprocal axes of the conventional cell.", "The remaining notes are on the crystal's structure and ground state.", "In our tests on oxides, the gap in r²SCAN with a U missed measured ones by 0.5 eV on average, and was about as often too wide as too narrow.", "r²SCAN+U can choose the wrong magnetic order, or give one to a crystal that really has none."], "caution": "The crystal's structure or ground state is in some doubt; see the notes after the results.", "structure": {"cell": {"a": 3.875, "b": 4.012, "c": 5.809, "alpha": 73.46, "beta": 76.09, "gamma": 65.32}, "sites": [["La", "1a", 0, 0, 0], ["Fe", "1h", 0.5, 0.5, 0.5], ["O", "2i", 0.0115, 0.1627, 0.5276], ["O", "2i", 0.3793, 0.3915, 0.8301]], "relaxed_in": "r²SCAN+U (U = 2.5 eV on Fe)", "starting_structure": "a calculated one from the Alexandria database"}, "values": {"conductivity_W_per_m_K": null}, "ground_state": {"method": "r²SCAN+U", "program": "our DFT code", "energy_above_hull_meV_per_atom": 234, "magnetic_order": "antiferromagnetic"}, "notes_on_the_results": {"notes": ["No conductivity was calculated, since the Boltzmann equation needs every phonon to be real.", "There are imaginary modes at 2 of the 8 wavevectors that were calculated. The lowest calculated mode is 98i cm⁻¹ at q = (1/2, 0, 0). It has 99% of its kinetic energy on O, and moves the atoms mostly along b. O moves furthest. So the crystal would distort at 0 K, unless zero-point motion prevents it. Heat can make such a structure stable, which harmonic phonons can't show.", "The remaining notes are on the crystal's structure and ground state.", "Started from a learned potential's guess instead, DFT relaxes the crystal into another form, with space group C2/m and 12.84 Å³ per atom, which is 32 meV per atom lower, and which the energy above the hull doesn't count."]}, "run_times": {"this_property": ["Our DFT code, r²SCAN+U single point, 97 runs (spin-polarised): from 9 s (12 atoms, 192 k-points) to 51 s (24 atoms, 96 k-points) on 16 vCPUs (AMD EPYC), summing to 48 min.", "Our DFT code, PBEsol+U single point, 4 runs (12 atoms, spin-polarised): from 7 s (40 k-points, light settings) to 12 s (60 k-points) on 4 vCPUs (AMD EPYC), summing to 40 s.", "Our DFT code, PBEsol+U single point (12 atoms, 270 k-points, spin-polarised): 14 s on 16 vCPUs (AMD EPYC).", "Our DFT code, PBEsol+U search for the lowest filling of the orbitals, 2 runs (12 atoms, spin-polarised, light settings): 10 s (24 k-points) and 23 s (16 k-points) on 4 vCPUs (AMD EPYC).", "Our DFT code, PBEsol+U relaxation (12 atoms, 60 k-points, spin-polarised, 7 steps): 14 s on 16 vCPUs (AMD EPYC).", "Our DFT code, PBEsol+U single point with band energies, 2 runs (12 atoms, 270 k-points, spin-polarised): 14 s (bands at 23 k-points) and 28 s (bands at 236 k-points) on 16 vCPUs (AMD EPYC).", "Our DFT code, PBEsol+U DFPT permittivity and Born charges with their ground state (12 atoms, 112 k-points, further k-points of its own for the field's response, spin-polarised): 52 s on 16 vCPUs (AMD EPYC).", "phonopy, phonon spectrum and thermal properties from given force constants (6 atoms): 4 s on 4 vCPUs (AMD EPYC).", "phonopy, phonon density of states from given force constants (6 atoms): 2 s on 4 vCPUs (AMD EPYC).", "Together these used 13 vCPU-hours."]}}